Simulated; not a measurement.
{"subject": "2H-WS₂ with Ru on 4.17% of the W sites (7.7×10²⁰ cm⁻³)", "series": ["Dopants on 4.17% of the W sites of 2H-WS₂ (7.7×10²⁰ cm⁻³)", "Ru on W in 2H-WS₂"], "host": {"name": "2H-WS₂", "space_group": "P6_3/mmc", "conventional_vectors_ang": {"a": [3.17, 0.0, 0.0], "b": [-1.585, 2.746, 0.0], "c": [0.0, 0.0, 12.494]}, "about": "Its lattice was relaxed beforehand in our DFT code, with r²SCAN+rVV10. It's the bulk layered crystal, and not a monolayer. Where the cell has several layers, only one holds a dopant.", "conduction_edge_at": "0.53 of the way from Γ to K", "valence_edge_at": "Γ"}, "cell": {"about": "One neutral dopant in a periodic cell with the undoped lattice, so the dopants form an ordered array, all of them substitutional, with no pairs, clusters or compensating defects. It doesn't show whether so much can be dissolved, or how much of it would be active in a real sample. In particular, one neutral dopant can't form a negative DX centre by taking another's electron.", "formula": "W23S48Ru", "nearest_dopants_apart_ang": 11.0, "vectors_ang": [[0.0, -10.983, 0.0], [-9.511, -5.491, 0.0], [0.0, 0.0, -12.494]]}, "structure": {"method": "r²SCAN+rVV10 in VASP 6.6.1 (our patched build), on a k-mesh of 3×3×3, through Γ, with our own optimiser. PBEsol first relaxed 6 starts with no symmetry in a cell of 72 atoms: the dopant on its site, with its neighbours moved out or in, with a bond broken in either of two ways, and shaken. r²SCAN+rVV10 then relaxed the lowest few there, each with the symmetry that it nearly had, and the best once more with no symmetry and a bond stretched. A form with less symmetry is taken only if it's lower by about 0.03 eV. In r²SCAN+rVV10, a dopant whose valence differs from the replaced atom's began with a moment, and unless one is given lost it, or was lower without it. A hybrid's own relaxation, which wasn't run, might trap a carrier that this leaves free.", "known_error": "The search can miss a lower form for a dopant with two or more spare electrons. ", "site": "W site, beside 6 S", "point_group": "mm2", "keeps_the_site's_symmetry": false, "dopant's_move_ang": 0.27, "bonds_ang": ["S 2.317", "S 2.317", "S 2.409", "S 2.409", "S 2.409", "S 2.409"], "the_replaced_atom's_bonds_ang": ["S 2.409", "S 2.409", "S 2.409", "S 2.409", "S 2.409", "S 2.409"], "atoms_near_the_dopant_ang": ["Ru 0.000 0.000 0.000", "S 0.000 1.671 1.606", "S 0.000 1.671 -1.606", "S -1.478 -1.181 -1.491", "S 1.478 -1.181 -1.491", "S -1.478 -1.181 1.491", "S 1.478 -1.181 1.491", "W -1.571 2.506 0.000", "W 1.571 2.506 0.000", "W 3.146 -0.294 0.000", "W -3.146 -0.294 0.000", "W -1.564 -3.120 0.000", "W 1.564 -3.120 0.000", "S 3.158 1.545 1.557", "S 3.158 1.545 -1.557", "S -3.158 1.545 1.557", "S -3.158 1.545 -1.557"], "other_forms": [{"energy_over_it_eV": 0.28, "site": "W site, beside 6 S", "point_group": "-6m2", "keeps_the_site's_symmetry": true, "dopant's_move_ang": 0.0, "bonds_ang": ["S 2.383", "S 2.383", "S 2.383", "S 2.383", "S 2.383", "S 2.383"], "moment_bohr_magnetons": 1.99}, {"energy_over_it_eV": 0.33, "site": "W site, beside 6 S", "point_group": "m", "keeps_the_site's_symmetry": false, "dopant's_move_ang": 0.28, "bonds_ang": ["S 2.309", "S 2.309", "S 2.327", "S 2.387", "S 2.387", "S 3.036"]}], "notes": ["Another site or form lies close, and the other methods might prefer it."]}, "lattice_strain": {"method": "r²SCAN+rVV10 in VASP 6.6.1 (our patched build): the doped cell's stress, less the undoped cell's and corrected for the plane waves' cutoff and the forces left on its atoms, over the host's stiffness. This is the strain that would free the cell, to first order, averaged over the dopant's orientations. It includes the free carriers' own effect. The bands below are at the undoped lattice, and the gap's further change is the undoped host's under this strain, in r²SCAN+rVV10.", "known_error": "Against measured lattices, for 17 dopants in Si, Ge, diamond, GaAs, GaSb and two oxides, the median error in the strain over the dopants' density was 0.25 Å³, or 9%, with every sign right, which passed our check. In those oxides, Nb's in SrTiO₃ was 1% too large, and Sn's in In₂O₃ 37% too small. It has no layered host.", "mean_linear_strain_percent": 0.023, "by_axis_percent": {"across c": 0.089, "along c": -0.11}, "linear_strain_over_the_dopants'_density_ang3": 0.29, "gap's_further_change_eV": -0.007}, "bands": {"method": "Each method is a self-consistent run in VASP 6.6.1 (our patched build) on the structure above, with a Gaussian smearing of 0.08 eV and no spin–orbit coupling. Our own script unfolds its orbitals by projecting them on the host's Bloch states. A doped cell's band edge is where most of the weight of the host's edge state has gone, so the dopant's own states may lie in the gap beyond it. Where the dopant splits degenerate states, an edge or valley is the mean of those that fold onto one k-point of the cell. Changes are from the same cell with no dopant, and an edge's own shift is against the mean potential at the cores of the host's atoms beyond the dopant's neighbours. A share on an atom is that of the weight within all the atoms' spheres. Carriers count as free where over half of their orbital (or 35%, if that gives a whole number of them) lies on the host's few states nearest the edge, or nearly all on its nearest dozen, and the edge itself holds some. Two filled orbitals that share one such state evenly count as one. The plane waves reach 430 eV, with the PAW files Ru_sv, S_GW and W_sv. Levels are from the doped cell's valence edge, and their ranges are over the k-points that were run. The dopant's own are the states with over a quarter of their weight on it, within the energies that were looked at. For these levels, an edge that isn't well defined is taken as the undoped cell's, aligned by the potential at the cores, or, in a cell with no free carriers or partly filled band, as its lowest empty level, if that is higher.", "known_error": "Which of a dopant's carriers are bound, and its own levels, weren't checked against measurements, and one dopant in a cell can't be a mixture of charge states. Mo on 6.25% of In₂O₃'s In sites has no free electrons here in HSE06, though measured Mo-doped films have 2 to 5×10²⁰ cm⁻³. In our tests on F in ZnO and Al in Si, a cutoff of 620 eV with finer grids moved the meta-GGAs' change of gap, Fermi level and mass by at most 1%. For Al in 54 atoms of Si, a finer k-mesh moved HSE06's by 3%, 1% and under 1%. The array's shape matters. For 147 dopants in two shapes of cell, scaled to one concentration, r²SCAN's change of gap differed by a median of 0.012 eV (28% of it), and for one in ten by over 0.04 eV, or more than its own size. ", "r²SCAN, a meta-GGA": {"k_mesh": "5×5×5, through Γ", "spin": "It was run without spin.", "outcome": "It gives no free carriers.", "undoped_gap_eV": 1.149, "conduction_edge": {"shift_eV": 0.012, "weight_kept_percent": 78, "on_the_dopant_percent": 2.9, "split_between": [{"shift_eV": -0.355, "weight_percent": 11}, {"shift_eV": -0.199, "weight_percent": 11}, {"shift_eV": -0.019, "weight_percent": 37}, {"shift_eV": 0.038, "weight_percent": 18}, {"shift_eV": 0.283, "weight_percent": 11}]}, "valence_edge": {"note": "It isn't well defined, since the dopant spreads its weight over levels that lie well apart.", "split_between": [{"shift_eV": -0.149, "weight_percent": 71}, {"shift_eV": 0.219, "weight_percent": 23}]}, "gap_between_the_cell's_filled_and_empty_bands_at_the_k_points_run_eV": 0.43, "next_valleys": [{"band": "conduction", "at": "0.25 of the way from K to H", "from_the_edge_when_undoped_eV": 0.169, "change_eV": -0.048}], "impurity_bands_in_the_gap": [{"mean_eV": 0.3, "range_eV": [0.22, 0.36], "filled_percent": 100, "on_the_dopant_percent": 22, "on_its_neighbours_percent": 13, "can_hold_electrons": 2}, {"mean_eV": 0.97, "range_eV": [0.79, 1.05], "filled_percent": 0, "on_the_dopant_percent": 26, "on_its_neighbours_percent": 14, "can_hold_electrons": 2}], "dopant's_own_levels": [{"shell": "d", "lies": "in the gap", "mean_eV": 1.12, "range_eV": [0.92, 1.27], "filled_percent": 0, "on_the_dopant_percent": 35}], "energies_looked_at_eV": [-1.3, 2.3]}, "TASK, a meta-GGA made for band gaps": {"k_mesh": "5×5×5, through Γ", "spin": "It was run without spin.", "outcome": "It gives no free carriers.", "undoped_gap_eV": 1.373, "conduction_edge": {"shift_eV": 0.005, "weight_kept_percent": 80, "on_the_dopant_percent": 2.2, "split_between": [{"shift_eV": -0.46, "weight_percent": 8}, {"shift_eV": -0.284, "weight_percent": 8}, {"shift_eV": -0.027, "weight_percent": 39}, {"shift_eV": 0.037, "weight_percent": 21}, {"shift_eV": 0.234, "weight_percent": 12}]}, "valence_edge": {"note": "It isn't well defined, since the dopant spreads its weight over levels that lie well apart.", "split_between": [{"shift_eV": -0.146, "weight_percent": 73}, {"shift_eV": 0.244, "weight_percent": 21}]}, "gap_between_the_cell's_filled_and_empty_bands_at_the_k_points_run_eV": 0.527, "next_valleys": [{"band": "conduction", "at": "0.25 of the way from K to H", "from_the_edge_when_undoped_eV": 0.023, "change_eV": -0.04}], "impurity_bands_in_the_gap": [{"mean_eV": 0.32, "range_eV": [0.24, 0.38], "filled_percent": 100, "on_the_dopant_percent": 23, "on_its_neighbours_percent": 13, "can_hold_electrons": 2}, {"mean_eV": 1.2, "range_eV": [0.9, 1.34], "filled_percent": 0, "on_the_dopant_percent": 32, "on_its_neighbours_percent": 24, "can_hold_electrons": 6}], "dopant's_own_levels": [{"shell": "d", "lies": "in the gap", "mean_eV": 1.23, "range_eV": [1.02, 1.34], "filled_percent": 0, "on_the_dopant_percent": 35}], "energies_looked_at_eV": [-1.3, 2.4]}, "LAK, a meta-GGA made for gaps and bonding": {"k_mesh": "5×5×5, through Γ", "spin": "It was run without spin.", "outcome": "It gives no free carriers.", "undoped_gap_eV": 1.193, "conduction_edge": {"shift_eV": 0.011, "weight_kept_percent": 79, "on_the_dopant_percent": 2.9, "split_between": [{"shift_eV": -0.387, "weight_percent": 10}, {"shift_eV": -0.211, "weight_percent": 10}, {"shift_eV": -0.022, "weight_percent": 36}, {"shift_eV": 0.034, "weight_percent": 20}, {"shift_eV": 0.274, "weight_percent": 11}]}, "valence_edge": {"note": "It isn't well defined, since the dopant spreads its weight over levels that lie well apart.", "split_between": [{"shift_eV": -0.171, "weight_percent": 66}, {"shift_eV": 0.188, "weight_percent": 28}]}, "gap_between_the_cell's_filled_and_empty_bands_at_the_k_points_run_eV": 0.506, "next_valleys": [{"band": "conduction", "at": "0.25 of the way from K to H", "from_the_edge_when_undoped_eV": 0.164, "change_eV": -0.048}], "impurity_bands_in_the_gap": [{"mean_eV": 0.24, "range_eV": [0.18, 0.29], "filled_percent": 100, "on_the_dopant_percent": 21, "on_its_neighbours_percent": 12, "can_hold_electrons": 2}, {"mean_eV": 1.06, "range_eV": [0.8, 1.23], "filled_percent": 0, "on_the_dopant_percent": 31, "on_its_neighbours_percent": 22, "can_hold_electrons": 4}], "dopant's_own_levels": [{"shell": "d", "lies": "in the gap", "mean_eV": 1.14, "range_eV": [0.92, 1.28], "filled_percent": 0, "on_the_dopant_percent": 36}], "energies_looked_at_eV": [-1.3, 2.3]}, "no_result": {"HSE06": "It wasn't run in this cell."}, "agreement": "The methods agree on the number of free carriers."}, "run_times": ["PBEsol relaxation of a doped cell in VASP, 6 runs (72 atoms): 320 to 1,335 s each on 16 vCPUs (AMD EPYC, Intel Xeon).", "r²SCAN+rVV10 relaxation of a doped cell in VASP, 5 runs (72 atoms): 1,361 to 2,217 s each on 32 vCPUs (AMD EPYC, Intel Xeon).", "r²SCAN bands of the doped cell in VASP (72 atoms): 2,353 s on 32 vCPUs (AMD EPYC).", "r²SCAN+rVV10 stress of the doped cell in VASP (72 atoms): 4,811 s on 32 vCPUs (AMD EPYC).", "r²SCAN+rVV10 stress of the undoped cell in VASP (72 atoms): 1,275 s on 32 vCPUs (AMD EPYC).", "r²SCAN bands of the undoped cell in VASP (72 atoms): 1,252 s on 32 vCPUs (Intel Xeon).", "TASK bands of the doped cell in VASP (72 atoms): 1,558 s on 32 vCPUs (Intel Xeon).", "TASK bands of the undoped cell in VASP (72 atoms): 1,290 s on 32 vCPUs (AMD EPYC).", "LAK bands of the doped cell in VASP (72 atoms): 2,578 s on 32 vCPUs (AMD EPYC).", "LAK bands of the undoped cell in VASP (72 atoms): 1,063 s on 32 vCPUs (AMD EPYC)."]}